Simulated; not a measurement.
{"material": "amorphous Si₃N₄", "defect": "Ca in place of Si", "method": "These results are calculated by density functional theory, in the hybrid HSE06 unless a key names another functional. The film is modelled by 6 periodic cells, with no surface, which were chosen from 32 for a low energy, a wide gap and few dangling bonds. First learned NEP potentials quenched them from the melt at about 20 K/ps and a chosen density, with springs against gas molecules, and the learned PET-MAD-S 1.6 annealed those. r²SCAN then aged each by keeping whichever of over 100 local disturbances lowered it, and r²SCAN+rVV10 relaxed it to zero stress. Plain r²SCAN then relaxed its atoms once more. Each site is a random Si atom of a cell. The film only relaxes about the defect, and isn't melted or annealed with it, so an impurity that was there during growth may be bonded otherwise. Our plane-wave PAW DFT code relaxed each charge at fixed volume and spin, first in r²SCAN (500 eV) from distorted starts and from the neighbouring charges' structures, and then in HSE06 (450 eV) from the best of those, at Γ. Spin–orbit coupling and zero-point motion are left out. Charged cells have Kumagai and Oba's correction, and vertical levels that of Gake et al., both in our own code, with the film's dielectric constants from perturbation theory in r²SCAN, at Γ in one to three of its cells.", "known_error": "In our tests, mostly on vacancies, H and main-group guests in oxides and nitrides, a site's thermodynamic level in HSE06 moved by 0.05 eV in VASP at the same structures (root mean square), by 0.2 in a cell four times as large, and by 0.2 with 60% more starts, which moved a mean of six sites by 0.1. Most hardly moved, and a few by 1 eV or more. Those starts moved HSE06's vertical levels by 0.4 eV, and formation energies in both HSE06 and r²SCAN by 0.2, apart from two sites in Si₃N₄. Where we compared them, HSE06's gaps of such cells lay from about 1.5 eV under measured ones (SiO₂ and AlN) to about 1 over (Nb₂O₅), so whether a level near an edge is in a real film's gap isn't settled.", "check_against_measurements": "We found no measured level of an identified defect in an amorphous nitride. In HSE06, eleven vertical levels in amorphous oxides were 0.9 eV from measured absorption, photoemission and detrapping energies (root mean square), which misses our bar of 0.6, though an absorption also has the attraction that these leave out. The error in a change was 1.2 eV, against 2.1 for predicting none. HSE06's thermodynamic levels in two silicate glasses failed against redox potentials in melts: under 80% of pairs were in order, and changes were worse than predicting none. A melt compensates each charge and these cells don't, and the errors follow the defect's charge, by about 1 eV for each unit.", "definitions": "A level is the Fermi level at which two relaxed charges are equal in energy, whatever barrier lies between them. A vertical level keeps the atoms of its first charge, and has no attraction between electron and hole. Each method's edges are its own highest filled and lowest empty levels of the same cell with nothing added. They can be tail states, and they and the film's own traps can lie on the miscoordinated atoms that a fast quench leaves. U is the level at which a charge gains an electron less that at which it loses one. It is given only at sites where every carrier is on or beside the defect, and the spin on the Ca changes in both steps with no bond between anions made or broken, so its mean needn't be the difference of the mean levels. A carrier counts as spread if under about half of it lies in a sphere of 15 atoms' volume. So small a cell can't hold a shallow, hydrogen-like state. A state with no unpaired electron is spin-restricted. Each method has its own state of each charge, which is the lowest that it found, except that one with a spread carrier has to be 0.7 eV lower to count, and one with a carrier trapped elsewhere 0.5 eV. Charges that weren't tried can be lower, as the film itself can trap further carriers. A bond is any contact within 0.45 Å of the covalent radii's sum that no third atom bridges at over 80°. Formation energies have the Fermi level at the method's own valence edge, and exchange atoms with fcc Ca and Si. They leave out what the glass itself gained, where undoing the defect shows a gain. If the Ca held all the change, its formal valence would be the charge plus 4. An atom's spin or share is that in its Voronoi cell.", "charges_tried": ["0", "−1", "−2"], "site": "1 of 6", "place_angstrom": [2.7, 9.78, 9.67], "bonds_of_the_Si_that_was_there_in_r2scan": "N at 1.71, N at 1.72, N at 1.75, N at 1.77 Å", "the_host_cells_atoms_by_number_of_bonds_in_r2scan": {"N": {"2": 2, "3": 59, "4": 3}, "Si": {"4": 47, "5": 1}}, "structure_before_relaxing_made_from_the_r2scan_host": {"lattice_angstrom": [[10.575, -0.064, 0.261], [-0.064, 10.598, 0.263], [0.263, 0.264, 11.013]], "positions_angstrom": {"N1": [5.86, 10.84, 11.1], "N2": [1.04, 10.21, 10.11], "N3": [1.37, 6.85, 0.72], "N4": [6.43, 2.37, 1.78], "N5": [6.8, 9.66, 8.43], "N6": [8.39, 6.2, 10.45], "N7": [9.11, 1.7, 3.11], "N8": [3.41, 5.21, 10.64], "N9": [2.42, 2.71, 6.55], "N10": [6.67, 8.37, 11.04], "N11": [2.14, 8.82, 8.37], "N12": [4.31, 4.57, 7.54], "N13": [10.57, 7.93, 3.21], "N14": [2.46, 6.14, 8.75], "N15": [5.8, 4.85, 0.33], "N16": [7.61, 4.13, 3.67], "N17": [10.26, 10.36, 1.89], "N18": [6.0, 1.8, 7.98], "N19": [4.03, 0.7, 6.29], "N20": [7.78, 2.88, 6.27], "N21": [1.61, 2.52, 3.01], "N22": [7.38, 2.46, 10.07], "N23": [0.66, 5.0, 5.82], "N24": [8.38, 9.47, 3.97], "N25": [6.26, 0.21, 5.34], "N26": [8.85, 6.24, 7.53], "N27": [10.48, 2.3, 5.57], "N28": [8.78, 1.52, 8.12], "N29": [8.35, 6.68, 4.36], "N30": [3.2, 0.76, 8.81], "N31": [2.04, 1.33, 0.42], "N32": [7.31, 10.53, 1.84], "N33": [10.16, 8.44, 5.83], "N34": [1.06, 0.19, 6.83], "N35": [1.49, 5.61, 3.24], "N36": [4.04, 6.52, 1.69], "N37": [0.43, 5.0, 10.42], "N38": [5.37, 7.15, 4.33], "N39": [10.44, 2.09, 10.45], "N40": [3.53, 3.65, 1.97], "N41": [6.86, 6.54, 2.11], "N42": [10.54, 3.8, 8.13], "N43": [7.3, 8.27, 6.18], "N44": [0.49, 6.99, 7.58], "N45": [6.46, 5.39, 5.93], "N46": [9.54, 5.72, 2.01], "N47": [3.12, 4.54, 4.73], "N48": [3.68, 8.89, 10.78], "N49": [2.29, 3.32, 9.22], "N50": [8.63, 10.54, 10.34], "N51": [7.07, 4.43, 8.45], "N52": [9.64, 9.11, 8.41], "N53": [4.94, 8.86, 2.1], "N54": [4.69, 2.59, 10.42], "N55": [8.99, 0.14, 5.95], "N56": [4.15, 0.78, 2.23], "N57": [5.3, 2.98, 5.49], "N58": [2.66, 7.0, 5.89], "N59": [3.76, 9.32, 4.57], "N60": [6.28, 6.78, 8.38], "N61": [2.3, 9.06, 2.24], "N62": [4.75, 8.52, 6.75], "N63": [8.3, 3.71, 0.99], "N64": [0.56, 10.64, 4.13], "Si65": [5.8, 1.62, 9.67], "Si66": [0.72, 9.53, 2.73], "Si67": [7.63, 9.87, 5.49], "Si68": [2.42, 4.09, 3.21], "Si69": [3.72, 9.75, 2.94], "Si70": [4.95, 8.96, 0.35], "Si71": [2.12, 7.3, 7.59], "Si72": [0.77, 0.85, 11.01], "Si73": [4.17, 4.9, 0.93], "Si74": [7.39, 2.81, 8.03], "Si75": [10.58, 10.13, 5.98], "Si76": [6.89, 6.89, 5.23], "Si77": [8.92, 1.62, 9.87], "Si78": [9.34, 8.07, 4.35], "Si79": [0.84, 3.38, 6.35], "Si80": [9.26, 5.02, 0.46], "Si81": [5.87, 5.29, 7.54], "Si82": [10.4, 5.42, 7.49], "Si83": [5.35, 7.23, 2.63], "Si84": [7.79, 5.95, 8.82], "Si85": [7.97, 2.89, 2.5], "Si86": [0.63, 3.56, 9.45], "Si87": [6.81, 3.87, 5.22], "Si88": [6.26, 8.34, 7.6], "Si89": [1.91, 5.74, 4.95], "Si90": [9.7, 7.76, 7.34], "Si91": [5.56, 1.5, 6.33], "Si92": [8.32, 10.19, 8.65], "Si93": [6.71, 3.36, 0.37], "Si94": [8.81, 0.06, 2.5], "Si95": [3.34, 4.7, 8.97], "Si96": [7.46, 9.94, 11.36], "Si97": [8.1, 5.7, 3.0], "Si98": [3.16, 2.06, 9.98], "Si99": [0.45, 6.52, 2.19], "Si100": [6.74, 6.39, 0.4], "Si101": [1.89, 6.0, 10.43], "Si102": [9.05, 1.78, 6.37], "Si103": [2.88, 2.01, 1.82], "Si104": [3.81, 3.69, 6.05], "Si105": [0.2, 1.76, 3.68], "Si106": [4.66, 10.0, 5.84], "Si107": [2.61, 1.06, 7.12], "Si108": [0.65, 9.73, 8.48], "Si109": [2.79, 7.73, 1.17], "Si110": [4.08, 7.78, 5.33], "Si111": [5.81, 0.81, 1.54], "Ca112": [2.7, 9.78, 9.67]}}, "gap_in_hse06_ev": 4.44, "gap_in_r2scan_ev": 3.48, "levels": [{"charges": "0/−1", "above_valence_edge_in_hse06_ev": 2.77, "below_conduction_edge_in_hse06_ev": 1.67, "above_valence_edge_in_r2scan_ev": 1.85, "notes_on_hse06": ["Here a carrier lies mainly on the film's atoms beyond the defect's first neighbours at charge −1, in a trap that the film has anyway or that the defect made."]}, {"charges": "−1/−2", "above_valence_edge_in_hse06_ev": 2.27, "below_conduction_edge_in_hse06_ev": 2.16, "above_valence_edge_in_r2scan_ev": 1.68, "notes_on_hse06": ["Here a carrier lies mainly on the film's atoms beyond the defect's first neighbours at charge −1, in a trap that the film has anyway or that the defect made."]}, {"charges": "0/−2", "above_valence_edge_in_hse06_ev": 2.52, "below_conduction_edge_in_hse06_ev": 1.91, "above_valence_edge_in_r2scan_ev": 1.76}], "states_in_hse06": [{"charge": "0", "unpaired_electrons": 0, "carriers": "on or beside the defect", "lowest_of_the_charges_tried_at_fermi_levels": "below 2.52 eV", "formation_energy_in_r2scan_ev": 1.17, "bonds_of_the_added_Ca": "N at 2.19, N at 2.21, N at 2.42, N at 2.47, N at 2.61, N at 2.87 Å", "new_bonds_between_anions": ["N2–N30 at 1.51 Å"], "unpaired_electrons_tried_in_either_method": [0, 2], "starts": {"HSE06": 2, "r²SCAN": 16}, "largest_force_ev_per_angstrom": 0.009, "relaxed_positions_of_atoms_that_moved_over_0.15_angstrom": {"N2": [1.24, 10.75, 9.74], "N11": [2.14, 8.85, 8.03], "N19": [4.03, 0.66, 6.57], "N30": [2.51, 0.84, 8.87], "N34": [0.99, 0.27, 6.69], "N39": [10.37, 2.23, 10.49], "N48": [3.84, 8.67, 10.86], "N53": [5.02, 8.86, 2.24], "N54": [4.59, 2.53, 10.31], "Si70": [4.98, 8.88, 0.5], "Si98": [3.02, 2.14, 9.97], "Si107": [2.44, 1.12, 7.07], "Si108": [0.82, 9.78, 8.36], "Ca112": [4.01, 9.62, 8.86]}}, {"charge": "−1", "unpaired_electrons": 1, "carriers": "some trapped elsewhere in the film", "formation_energy_in_r2scan_ev": 3.02, "correction_included_in_hse06_ev": 0.22, "bonds_of_the_added_Ca": "N at 2.19, N at 2.23, N at 2.28, N at 2.47, N at 2.73, N at 2.86 Å", "atoms_with_most_spin": [{"atom": "N2", "spin": 0.64, "from_the_added_atom_angstrom": 3.4, "bonds": "Si at 1.68, Si at 1.68 Å"}, {"atom": "N30", "spin": 0.27, "from_the_added_atom_angstrom": 2.3, "bonds": "Si at 1.69, Si at 1.71, Ca at 2.28 Å"}], "other_minima": [{"uncorrected_energy_over_this_in_hse06_ev": 0.66, "unpaired_electrons": 1, "carriers": "on or beside the defect"}], "unpaired_electrons_tried_in_either_method": [1], "starts": {"HSE06": 3, "r²SCAN": 10}, "largest_force_ev_per_angstrom": 0.011, "relaxed_positions_of_atoms_that_moved_over_0.15_angstrom": {"N2": [0.93, 10.39, 10.02], "N11": [2.14, 8.87, 8.0], "N30": [2.84, 0.92, 8.74], "N34": [1.0, 0.32, 6.75], "N48": [3.84, 8.65, 10.84], "Si70": [4.98, 8.87, 0.49], "Si108": [0.85, 9.82, 8.44], "Ca112": [4.02, 9.61, 8.84]}}, {"charge": "−2", "unpaired_electrons": 0, "lowest_of_the_charges_tried_at_fermi_levels": "above 2.52 eV", "formation_energy_in_r2scan_ev": 4.7, "correction_included_in_hse06_ev": 0.66, "bonds_of_the_added_Ca": "N at 2.19, N at 2.23, N at 2.23, N at 2.48, N at 2.83, N at 2.85 Å", "unpaired_electrons_tried_in_either_method": [0], "starts": {"HSE06": 2, "r²SCAN": 8}, "largest_force_ev_per_angstrom": 0.04, "relaxed_positions_of_atoms_that_moved_over_0.15_angstrom": {"N2": [0.84, 10.31, 10.06], "N11": [2.12, 8.88, 8.0], "N30": [3.16, 1.03, 8.69], "N34": [1.02, 0.34, 6.81], "N48": [3.84, 8.62, 10.84], "Si70": [4.97, 8.87, 0.48], "Si108": [0.83, 9.82, 8.52], "Ca112": [4.01, 9.59, 8.84]}}]}